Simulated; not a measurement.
{"series": "Ions by the loss of NEtMe from MCl4(NEtMe), in the gas", "what_changes": "the central atom, M", "about": "These values are gathered from the members' own records, and the series may have further members that aren't given here. A pair of members is compared in the methods that have both. The methods disagree on it if two put it in opposite orders, each by more than any stated margin, and it's otherwise too close to tell if one is within that margin. Signs are counted likewise. A percentage is null where the mean size is within the margin. Agreement between methods doesn't show that they're right.", "quantities": [{"quantity": "the threshold at 0 K of dissociative attachment, with the electron on what is lost, in eV", "methods_and_checks": ["A threshold is the least energy that an electron has to bring for the parts at rest, with no barrier or resonance calculated, and a negative one means that the step gives out energy. Single points in PySCF, in a triple-zeta basis with diffuse functions (quadruple zeta for CCSD(T)), on ωB97X-D3(BJ) structures, with a shared spin–orbit shift and, unless the value is vertical, zero-point energy. A member may never have been made. Each ion has the lowest form that any start reached. Other isomers weren't searched for, and may lie lower. Thresholds of attachment aren't checked against measurements."], "members": [{"member": "e⁻ + NbCl4(NEtMe) → NbCl4 + NEtMe⁻", "ωB97M-V": 1.8, "PBE0-D3(BJ)": 1.93, "r²SCAN-D4": 1.96, "B2GP-PLYP-D3(BJ)": 2.2}, {"member": "e⁻ + TaCl4(NEtMe) → TaCl4 + NEtMe⁻", "ωB97M-V": 2.6, "PBE0-D3(BJ)": 2.69, "r²SCAN-D4": 2.65, "B2GP-PLYP-D3(BJ)": 2.93}, {"member": "e⁻ + MoCl4(NEtMe) → MoCl4 + NEtMe⁻", "ωB97M-V": 1.14, "PBE0-D3(BJ)": 1.26, "r²SCAN-D4": 1.28, "B2GP-PLYP-D3(BJ)": 1.55}], "agreement": {"margin": 0.05, "all methods": {"on_each_member's_sign": {"agree": 3, "disagree": 0}, "on_each_pair's_order": {"agree": 3, "disagree": 0}}, "PBE0-D3(BJ) against ωB97M-V": {"on_each_member's_sign": {"agree": 3, "disagree": 0}, "on_each_pair's_order": {"agree": 3, "disagree": 0}, "mean_difference": 0.113, "mean_absolute_difference_as_percent_of_the_mean_size": 6.1, "mean_absolute_difference_in_changes_between_members_as_percent_of_their_mean_size": 2.7}, "r²SCAN-D4 against ωB97M-V": {"on_each_member's_sign": {"agree": 3, "disagree": 0}, "on_each_pair's_order": {"agree": 3, "disagree": 0}, "mean_difference": 0.117, "mean_absolute_difference_as_percent_of_the_mean_size": 6.3, "mean_absolute_difference_in_changes_between_members_as_percent_of_their_mean_size": 7.5}, "B2GP-PLYP-D3(BJ) against ωB97M-V": {"on_each_member's_sign": {"agree": 3, "disagree": 0}, "on_each_pair's_order": {"agree": 3, "disagree": 0}, "mean_difference": 0.38, "mean_absolute_difference_as_percent_of_the_mean_size": 20.6, "mean_absolute_difference_in_changes_between_members_as_percent_of_their_mean_size": 5.5}}}, {"quantity": "the threshold at 0 K of dissociative ionisation, in eV", "methods_and_checks": ["A threshold is the least energy that an electron has to bring for the parts at rest, with no barrier or resonance calculated, and a negative one means that the step gives out energy. Single points in PySCF, in a triple-zeta basis with diffuse functions (quadruple zeta for CCSD(T)), on ωB97X-D3(BJ) structures, with a shared spin–orbit shift and, unless the value is vertical, zero-point energy. A member may never have been made. Each ion has the lowest form that any start reached. Other isomers weren't searched for, and may lie lower. The check that follows covers only the members that are marked as within it. On 16 measured thresholds of dissociative ionisation (of halomethanes, three hydrides and three carbonyls), ωB97M-V is off by a mean of 0.25 eV (2.1%), which passes the limit of 3% that was set beforehand, as do its trends."], "members": [{"member": "e⁻ + NbCl4(NEtMe) → NbCl4⁺ + NEtMe + 2 e⁻", "ωB97M-V": 10.29, "PBE0-D3(BJ)": 10.19, "r²SCAN-D4": 10.05, "B2GP-PLYP-D3(BJ)": 10.39}, {"member": "e⁻ + TaCl4(NEtMe) → TaCl4⁺ + NEtMe + 2 e⁻", "ωB97M-V": 10.42, "PBE0-D3(BJ)": 10.31, "r²SCAN-D4": 10.17, "B2GP-PLYP-D3(BJ)": 10.52}, {"member": "e⁻ + MoCl4(NEtMe) → MoCl4⁺ + NEtMe + 2 e⁻", "ωB97M-V": 10.68, "PBE0-D3(BJ)": 10.56, "r²SCAN-D4": 10.39, "B2GP-PLYP-D3(BJ)": 10.73}], "agreement": {"margin": 0.05, "all methods": {"on_each_member's_sign": {"agree": 3, "disagree": 0}, "on_each_pair's_order": {"agree": 3, "disagree": 0}}, "PBE0-D3(BJ) against ωB97M-V": {"on_each_member's_sign": {"agree": 3, "disagree": 0}, "on_each_pair's_order": {"agree": 3, "disagree": 0}, "mean_difference": -0.11, "mean_absolute_difference_as_percent_of_the_mean_size": 1.1, "mean_absolute_difference_in_changes_between_members_as_percent_of_their_mean_size": 5.1}, "r²SCAN-D4 against ωB97M-V": {"on_each_member's_sign": {"agree": 3, "disagree": 0}, "on_each_pair's_order": {"agree": 3, "disagree": 0}, "mean_difference": -0.26, "mean_absolute_difference_as_percent_of_the_mean_size": 2.5, "mean_absolute_difference_in_changes_between_members_as_percent_of_their_mean_size": 12.8}, "B2GP-PLYP-D3(BJ) against ωB97M-V": {"on_each_member's_sign": {"agree": 3, "disagree": 0}, "on_each_pair's_order": {"agree": 3, "disagree": 0}, "mean_difference": 0.0833, "mean_absolute_difference_as_percent_of_the_mean_size": 0.8, "mean_absolute_difference_in_changes_between_members_as_percent_of_their_mean_size": 12.8}}}, {"quantity": "the threshold at 0 K of dissociative attachment, with the electron on what remains, in eV", "methods_and_checks": ["A threshold is the least energy that an electron has to bring for the parts at rest, with no barrier or resonance calculated, and a negative one means that the step gives out energy. Single points in PySCF, in a triple-zeta basis with diffuse functions (quadruple zeta for CCSD(T)), on ωB97X-D3(BJ) structures, with a shared spin–orbit shift and, unless the value is vertical, zero-point energy. A member may never have been made. Each ion has the lowest form that any start reached. Other isomers weren't searched for, and may lie lower. Thresholds of attachment aren't checked against measurements."], "members": [{"member": "e⁻ + NbCl4(NEtMe) → NbCl4⁻ + NEtMe", "ωB97M-V": -0.32, "PBE0-D3(BJ)": -0.13, "r²SCAN-D4": 0.04, "B2GP-PLYP-D3(BJ)": 0.27}, {"member": "e⁻ + TaCl4(NEtMe) → TaCl4⁻ + NEtMe", "note": "The singlet of TaCl4⁻ lies too close to its triplet to be sure of its spin.", "ωB97M-V": 1.24, "PBE0-D3(BJ)": 1.39, "r²SCAN-D4": 1.45, "B2GP-PLYP-D3(BJ)": 1.76}, {"member": "e⁻ + MoCl4(NEtMe) → MoCl4⁻ + NEtMe", "ωB97M-V": -1.22, "PBE0-D3(BJ)": -0.94, "r²SCAN-D4": -0.72, "B2GP-PLYP-D3(BJ)": -0.55}], "agreement": {"margin": 0.05, "all methods": {"on_each_member's_sign": {"agree": 2, "disagree": 1}, "on_each_pair's_order": {"agree": 3, "disagree": 0}}, "PBE0-D3(BJ) against ωB97M-V": {"on_each_member's_sign": {"agree": 3, "disagree": 0}, "on_each_pair's_order": {"agree": 3, "disagree": 0}, "mean_difference": 0.207, "mean_absolute_difference_as_percent_of_the_mean_size": 22.3, "mean_absolute_difference_in_changes_between_members_as_percent_of_their_mean_size": 5.3}, "r²SCAN-D4 against ωB97M-V": {"on_each_member's_sign": {"agree": 2, "disagree": 0, "too_close_to_tell": 1}, "on_each_pair's_order": {"agree": 3, "disagree": 0}, "mean_difference": 0.357, "mean_absolute_difference_as_percent_of_the_mean_size": 38.5, "mean_absolute_difference_in_changes_between_members_as_percent_of_their_mean_size": 11.8}, "B2GP-PLYP-D3(BJ) against ωB97M-V": {"on_each_member's_sign": {"agree": 2, "disagree": 1}, "on_each_pair's_order": {"agree": 3, "disagree": 0}, "mean_difference": 0.593, "mean_absolute_difference_as_percent_of_the_mean_size": 64.0, "mean_absolute_difference_in_changes_between_members_as_percent_of_their_mean_size": 6.1}}}]}